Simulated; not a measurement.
{"formula": "Ti4Ge(PO4)6", "space_group": "R3", "property": "effective masses", "method": {"name": "r²SCAN+U without spin–orbit coupling or phonons, as the bare bands' conductivity masses, averaged over each edge's carriers at 300 K", "program": "The DFT code and BoltzTraP2 26.3.1"}, "notes": ["A carrier's mass is the harmonic mean over directions.", "The distance to the next band is the least at one k-point, among the states within 0.1 eV of the edge.", "A density-of-states mass gives the effective density of states at 300 K, and can lie under the conductivity mass where a band isn't parabolic.", "Values are capped at 50 mₑ. A heavier mass is only rough, and the interpolation's noise can make it far too light.", "Coordinates of k are in the reciprocal axes of the conventional cell.", "The remaining notes are on the crystal's structure and ground state.", "In our tests on oxides, the gap in r²SCAN with a U missed measured ones by 0.5 eV on average, and was about as often too wide as too narrow."], "caution": "Some of these results are doubtful; see the notes after them.", "values": {"electron_mass_mₑ": 34, "electron_masses_by_direction_mₑ": {"in the ab plane": 28, "along c": "over 50"}, "electron_density_of_states_mass_mₑ": 19, "effective_density_of_conduction_states_at_300_K_per_cm3": 2e+21, "conduction_bottom_at": "near k = (0.6, −0.39, 0.62)", "distance_to_the_next_conduction_band_eV": 0.04, "hole_mass_mₑ": 10, "hole_masses_by_direction_mₑ": {"in the ab plane": 10, "along c": 11}, "hole_density_of_states_mass_mₑ": 6.2, "effective_density_of_valence_states_at_300_K_per_cm3": 3.9e+20, "valence_top_at": "zone-boundary point k = (0, 0, 1.5)", "distance_to_the_next_valence_band_eV": 0.0}, "structure": {"cell": {"a": 8.335, "c": 22.823}, "sites": [["Ti", "3a", 0, 0, 0], ["Ti", "3a", 0, 0, 0.1979], ["Ti", "3a", 0, 0, 0.4905], ["Ti", "3a", 0, 0, 0.6987], ["Ge", "3a", 0, 0, 0.8712], ["P", "9b", 0.0067, 0.2851, 0.5917], ["P", "9b", 0.0475, 0.6678, 0.7634], ["O", "9b", -0.0115, 0.8092, 0.7495], ["O", "9b", 0.0286, 0.8264, 0.0396], ["O", "9b", 0.063, 0.2171, 0.2443], ["O", "9b", 0.0785, 0.2176, 0.5417], ["O", "9b", 0.1423, 0.4732, 0.3162], ["O", "9b", 0.1556, 0.4973, 0.599], ["O", "9b", 0.1868, 0.7355, 0.1115], ["O", "9b", 0.1907, 0.7399, 0.8125]], "relaxed_in": "r²SCAN+U (U = 1.4 eV on Ti)", "starting_structure": "a guess, made by putting other elements into another crystal's structure, and relaxing or resizing it with learned potentials"}, "ground_state": {"method": "r²SCAN+U", "program": "dft", "energy_above_hull_meV_per_atom": 0, "magnetic_order": "none"}, "notes_on_the_results": {"notes": ["Electrons, whose edge lies at a point near k = (0.6, −0.39, 0.62): 27.8 mₑ in the ab plane and 62 along c, with a harmonic mean of 34.1. Their density-of-states mass, with all bands and valleys, is 18.6 mₑ. At the edge's own wavevector, the next band lies 0.12 eV higher. Among the states within 0.1 eV of the edge, that vertical distance falls to about 0.04 eV."], "on_the_method": {"known_error": "We have no test on bands as narrow as its electrons' and holes', whose masses depend strongly on the functional and the U, and whose real carriers often hop as small polarons."}}, "run_times": {"this_property": ["r²SCAN+U single point with band energies, 6 runs (35 atoms, 98 k-points): from 41 s (bands at 3 k-points) to 9.4 min (bands at 320 k-points) on 16 vCPUs, summing to 20 min.", "BoltzTraP2, band interpolation and Boltzmann transport (35 atoms, 16 bands, 84 irreducible k-points): 7 s on 4 vCPUs (Intel Xeon).", "Together these used 5.2 vCPU-hours."]}}